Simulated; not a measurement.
{"formula": "Mg6CuIn", "space_group": "I4/mmm", "property": "electric field gradients and quadrupole couplings", "method": {"name": "r²SCAN", "program": "dft", "known_error": "In our tests on 74 crystals, 83 quadrupole couplings of various elements lay typically 10% from the measured ones, and within 25% four times in five, though small ones can be far off."}, "notes": ["The gradients are for atoms at rest. Vzz is the tensor's principal value of largest size. A coupling is the size of eQVzz/h, for the isotope's tabulated quadrupole moment Q (Stone, IAEA, INDC(NDS)-0833, 2021). A site's number counts its element's sites in the structure's order.", "Spin–orbit coupling is left out, which can move the gradients at and beside In. In our tests it moved some heavy elements' by next to nothing, and Bi's in Bi₂Se₃ by over half."], "caution": "Some of these results are doubtful; see the notes after them.", "values": {"sites": {"Mg1": {"Vzz_1e21_V_per_m2": -0.05, "asymmetry": 0.0, "isotope": "25Mg", "quadrupole_coupling_size_MHz": 0.246, "highest_NQR_line_MHz": 0.074}, "Mg2": {"Vzz_1e21_V_per_m2": 0.13, "asymmetry": 0.79, "isotope": "25Mg", "quadrupole_coupling_size_MHz": 0.624, "highest_NQR_line_MHz": 0.171}, "Cu": {"Vzz_1e21_V_per_m2": 0.94, "asymmetry": 0.0, "Vzz_axis": "along c", "isotope": "63Cu", "quadrupole_coupling_size_MHz": 4.98, "highest_NQR_line_MHz": 2.49}, "In": {"Vzz_1e21_V_per_m2": -1.08, "asymmetry": 0.0, "isotope": "115In", "quadrupole_coupling_size_MHz": 20.1, "highest_NQR_line_MHz": 3.36}}}, "structure": {"cell": {"a": 4.431, "c": 16.87}, "sites": [["Mg", "4e", 0, 0, 0.2494], ["Mg", "8g", 0, 0.5, 0.113], ["Cu", "2a", 0, 0, 0], ["In", "2b", 0, 0, 0.5]], "relaxed_in": "r²SCAN", "starting_structure": "a calculated one from the Alexandria database"}, "ground_state": {"method": "r²SCAN", "program": "dft", "energy_above_hull_meV_per_atom": 86, "magnetic_order": "none"}, "notes_on_the_results": {"notes": ["By Löwdin's projections, Cu's d orbitals hold 9.84 electrons, and dxy + dx²−y² − (dxz + dyz)/2 − dz² is −0.01, with z along the axis of Vzz. These counts move charge from anions to cations, so they compare only between sites with like neighbours, and to about 0.03 electron. A positive imbalance makes Vzz more positive, but uneven p orbitals, which aren't counted, often outweigh it.", "At Mg1, Mg2 and In, a coarser mesh of k-points may change the gradient by up to a quarter, or by 0.04 × 10²¹ V/m² where it is small."]}, "run_times": {"this_property": ["r²SCAN single point with electric field gradients (8 atoms, 2,352 k-points): 10 s on 16 vCPUs (AMD EPYC).", "r²SCAN single point with electric field gradients (8 atoms, 1,125 k-points): 17 s on 4 vCPUs (AMD EPYC).", "r²SCAN single point (8 atoms, 512 k-points): 17 s on 4 vCPUs (AMD EPYC).", "Together these used 4.9 vCPU-minutes."]}}